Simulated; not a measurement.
{"material": "amorphous SiO₂/largely crystalline HfO₂ with an oxide layer of 75% Nb and 25% Dy", "family": "dipole layers between amorphous silica and largely crystalline hafnia", "design": {"dopant": "Dy", "codopant": "Nb", "share": 75}, "added_cations_1e14_per_cm2": {"Dy": 1.81, "Nb": 5.44}, "method": "Learned potentials made this structure. NEP89 quenched the two films, and PET-MAD relaxed them, and then, with every mass set to 25 u, melted the middle of the stack at 5000 K, held it at 3200 K for 4.5 ps, cooled it to 1400 K in 9 ps and then to 100 K, and relaxed it. r²SCAN in our DFT code at 500 eV (PAW, Γ point, dipole correction) then relaxed it for up to 12 steps, towards 0.12 eV/Å. Atoms tagged 0 stayed where the potentials put them, and those tagged 2 moved as one body. The undoped stacks' and crystalline oxides' values were calculated beforehand in our DFT code, with the same PAW files. A threshold shift is the vacuum step of a blank, which is the same stack with a layer of HfO₂, less this stack's. The learned potential is poor for open 4f shells, so it melted Y in place of Dy, and only the DFT relaxation tells the two apart. There Dy is trivalent, with its 4f electrons held in the core, so their levels are left out of the gap.", "check_against_measurements": "This method missed its check: for six elements, differences between mean shifts were 0.32 V off, where 0.25 was allowed and predicting no change gives 0.44. That supports a large change's direction, and not its size. The other quantities are unchecked. Measured with Dy alone, in other stacks: about −0.25 V from a 1 nm cap, of which an unknown share reached the interface (Van Elshocht et al., Journal of Vacuum Science and Technology B 27, 209, 2009). No measured shift was compared for Nb.", "limits": "There is no silicon channel, gate metal or fixed charge, and the layer was put at the interface by hand. The potentials have no explicit long-range electrostatics. PET-MAD's energies favour large dipoles more than r²SCAN's do, so it probably exaggerates differences between layers. The slab's free faces can set its gap. The melt's height is fixed by an assumed volume for each oxide, which the added thickness mostly repeats.", "note": "This is one small glass. Its step scatters from glass to glass by 0.6 to 1.2 V, depending on the layer, so only the mean of many is a prediction. A state's shares are as our DFT code divides it among the atoms, and another division would give other shares.", "caution": "Some of these results are doubtful; see the notes after them.", "zero_of_the_shifts": "The blank only adds HfO₂ to HfO₂, which should shift nothing, yet its vacuum step lies 0.26 ± 0.05 V from that of the stack with no layer, for an unknown cause. So the zero of these shifts is unsure by about that much, and those from the blank were mostly more negative than the measured ones. This layer's mean shift is negative from the blank and positive from the stack with no layer, so the calculation doesn't show which way it moves a threshold.", "threshold_shift_of_all_cells_V": {"mean": -0.151, "standard_error": 0.07, "cells": 128, "mean_from_the_stack_with_no_layer": 0.113}, "r2SCAN": {"vacuum_step_hafnia_less_silica_eV": -2.14, "slab_gap_eV": 3.174, "highest_filled_state_shares": {"O": 0.95, "Si": 0.03, "Hf": 0.0, "Nb": 0.0, "Dy": 0.01}, "lowest_empty_state_shares": {"O": 0.33, "Si": 0.0, "Hf": 0.07, "Nb": 0.6, "Dy": 0.0}, "threshold_shift_V": 0.596, "largest_force_left_eV_per_angstrom": 0.11, "dopants": {"Dy": {"effective_coordination_number": 5.86, "oxygen_bond_angstrom": 2.278, "share_of_its_oxygens_on_Si": 0.15, "share_of_its_oxygens_on_Hf": 0.69}, "Nb": {"effective_coordination_number": 4.95, "oxygen_bond_angstrom": 1.934, "share_of_its_oxygens_on_Si": 0.23, "share_of_its_oxygens_on_Hf": 0.58}}, "Si_O_Si_bridges": 43, "oxygens_on_one_Si": 10, "O_O_bonds": 0}, "structure_from_the_learned_potentials": {"cell_angstrom": [10.5, 10.5, 30.0], "elements": "O Si Si Si O O O Si O O O O O O O Si O O Si Si O O Si O O Si O O Si O Si O Si O Si O O O Si O O O O O Si Si O O O Si O O O O Si O O Si O O O O O Si O Si O Si Si Si O O O O O Hf O Hf O O Hf Hf Hf Hf Hf O O O Hf O O O O Hf O Hf O O O O O O O O O O O O O Hf O Hf Hf O Hf Hf O O O O Hf Hf O O O Hf O O Hf O Hf Hf Hf O O O Hf O O O O Hf O O Nb O O Dy O O O Nb O O O Nb Nb O O O O Nb O O Nb O O O O Dy", "tags": "11101010011010101100010010001110100001111110111101101010100001010011101011112111111121212122222122121222122212212221111121112221112222112212212111111111111111111111111111", "positions_angstrom": [[9.767, 0.412, 15.85], [5.896, 9.755, 10.288], [0.746, 10.449, 11.359], [6.634, 8.382, 7.661], [5.493, 3.183, 10.799], [3.826, 2.789, 8.976], [7.019, 9.909, 11.443], [9.465, 2.589, 8.428], [0.504, 2.255, 7.964], [8.707, 8.984, 13.145], [0.334, 8.991, 10.739], [0.215, 10.23, 7.922], [4.771, 8.66, 10.755], [9.564, 5.928, 6.241], [5.238, 0.666, 9.904], [0.152, 10.073, 6.286], [10.054, 3.805, 11.606], [7.003, 4.672, 11.994], [8.408, 1.641, 5.992], [4.251, 2.934, 7.436], [5.741, 6.997, 7.662], [4.304, 0.553, 13.725], [5.97, 5.375, 7.583], [7.142, 5.053, 6.52], [6.498, 7.567, 12.395], [5.689, 0.572, 6.254], [8.088, 7.968, 7.117], [10.138, 7.206, 8.551], [9.362, 2.354, 11.556], [0.253, 6.298, 10.856], [6.04, 4.688, 10.642], [8.391, 1.663, 7.626], [3.36, 6.639, 14.17], [6.766, 9.087, 9.103], [2.854, 0.858, 6.299], [1.548, 0.157, 5.627], [4.211, 0.313, 5.584], [1.311, 0.82, 10.116], [10.087, 7.606, 10.178], [10.031, 8.134, 18.69], [5.052, 5.964, 10.864], [6.776, 0.636, 14.847], [9.827, 5.906, 13.332], [4.683, 4.481, 7.136], [5.029, 7.357, 11.712], [3.036, 1.061, 12.848], [1.815, 6.266, 14.526], [9.092, 2.21, 9.957], [3.076, 2.492, 6.374], [7.12, 3.562, 13.228], [1.627, 4.73, 12.466], [6.43, 4.784, 9.019], [8.568, 7.775, 10.743], [9.149, 4.119, 8.032], [7.755, 8.525, 11.949], [2.651, 0.53, 7.91], [1.938, 10.406, 12.483], [9.586, 7.378, 7.018], [9.504, 0.503, 5.593], [8.792, 3.213, 5.593], [6.974, 1.133, 5.403], [3.463, 1.743, 11.451], [6.045, 9.573, 6.748], [4.49, 2.06, 10.264], [5.433, 1.809, 7.29], [8.686, 4.574, 6.538], [10.106, 0.948, 11.98], [5.434, 1.448, 14.52], [0.085, 5.26, 12.093], [1.196, 0.878, 8.543], [2.616, 3.912, 16.185], [10.424, 8.464, 6.121], [8.44, 2.876, 20.846], [8.151, 2.432, 12.631], [8.506, 7.964, 20.91], [0.304, 9.554, 16.893], [10.206, 1.277, 22.782], [8.415, 6.84, 18.949], [7.023, 2.999, 18.653], [1.593, 5.032, 20.601], [8.41, 9.894, 14.86], [4.94, 6.592, 19.292], [10.4, 3.939, 20.558], [8.479, 1.579, 18.942], [6.706, 5.056, 24.17], [10.334, 0.162, 18.722], [4.957, 9.008, 24.535], [8.917, 2.832, 16.944], [4.957, 7.64, 23.064], [1.33, 7.96, 20.854], [3.201, 3.806, 22.585], [6.705, 6.524, 22.776], [10.209, 3.806, 22.588], [10.205, 5.055, 24.173], [3.203, 1.277, 22.779], [6.542, 3.875, 20.474], [4.953, 3.759, 24.535], [1.458, 9.005, 24.536], [6.875, 8.282, 18.981], [10.204, 6.525, 22.78], [0.512, 4.892, 17.504], [1.458, 3.758, 24.547], [1.455, 0.948, 24.597], [8.455, 0.951, 24.596], [2.595, 10.328, 18.66], [8.452, 6.203, 24.594], [6.712, 3.804, 22.587], [4.956, 0.949, 24.589], [5.012, 2.66, 20.938], [4.956, 2.39, 23.064], [6.713, 9.053, 22.581], [7.42, 4.225, 16.712], [1.455, 7.64, 23.062], [1.454, 6.201, 24.594], [8.456, 7.642, 23.062], [10.177, 9.283, 20.436], [5.439, 4.5, 16.982], [1.506, 7.627, 17.041], [1.365, 1.76, 17.244], [2.098, 9.826, 16.061], [10.206, 10.302, 24.168], [3.32, 3.942, 20.437], [1.606, 2.536, 20.863], [4.951, 7.863, 20.919], [3.207, 6.526, 22.78], [6.708, 10.305, 24.166], [10.208, 9.054, 22.58], [4.755, 2.086, 15.926], [6.686, 9.5, 20.58], [8.386, 0.14, 20.479], [1.455, 2.392, 23.071], [8.458, 2.394, 23.069], [3.205, 10.301, 24.166], [8.461, 3.76, 24.546], [0.408, 3.891, 14.982], [4.94, 10.33, 20.315], [3.204, 5.054, 24.171], [6.709, 1.276, 22.777], [1.388, 0.016, 20.758], [4.957, 6.202, 24.597], [8.459, 9.008, 24.538], [3.191, 9.31, 20.438], [3.205, 9.053, 22.58], [9.717, 8.393, 15.707], [1.556, 1.28, 19.206], [3.807, 7.307, 12.769], [3.221, 7.889, 18.965], [1.366, 6.532, 18.997], [3.494, 5.194, 18.719], [3.256, 2.58, 18.812], [4.602, 10.03, 16.874], [3.224, 8.56, 16.863], [8.412, 5.893, 17.063], [9.627, 5.565, 19.815], [7.525, 4.162, 14.711], [2.215, 4.128, 14.106], [0.289, 3.222, 16.776], [6.817, 5.621, 19.335], [2.421, 2.298, 13.731], [4.906, 5.154, 20.815], [7.262, 0.2, 18.054], [4.018, 3.326, 17.145], [7.15, 8.677, 15.851], [10.354, 2.635, 19.032], [6.213, 9.253, 17.287], [5.122, 7.605, 17.469], [3.897, 5.068, 14.125], [5.749, 2.726, 13.555], [3.819, 7.657, 15.32], [10.298, 6.333, 15.383]]}, "structure_after_r2SCAN": {"cell_angstrom": [10.5, 10.5, 30.0], "elements": "O Si Si Si O O O Si O O O O O O O Si O O Si Si O O Si O O Si O O Si O Si O Si O Si O O O Si O O O O O Si Si O O O Si O O O O Si O O Si O O O O O Si O Si O Si Si Si O O O O O Hf O Hf O O Hf Hf Hf Hf Hf O O O Hf O O O O Hf O Hf O O O O O O O O O O O O O Hf O Hf Hf O Hf Hf O O O O Hf Hf O O O Hf O O Hf O Hf Hf Hf O O O Hf O O O O Hf O O Nb O O Dy O O O Nb O O O Nb Nb O O O O Nb O O Nb O O O O Dy", "tags": "11101010011010101100010010001110100001111110111101101010100001010011101011112111111121212122222122121222122212212221111121112221112222112212212111111111111111111111111111", "positions_angstrom": [[10.135, 0.462, 15.68], [6.066, 9.916, 10.288], [0.842, 10.397, 11.357], [6.634, 8.382, 7.661], [5.308, 3.403, 10.892], [3.826, 2.789, 8.976], [7.264, 9.99, 11.377], [9.465, 2.589, 8.428], [0.504, 2.255, 7.964], [8.957, 8.964, 13.016], [0.424, 8.945, 10.732], [0.215, 10.23, 7.922], [4.884, 8.921, 10.839], [9.564, 5.928, 6.241], [5.546, 0.883, 9.903], [0.152, 10.073, 6.286], [10.235, 3.73, 11.534], [7.104, 4.679, 11.936], [8.408, 1.641, 5.992], [4.251, 2.934, 7.436], [5.741, 6.997, 7.662], [4.524, 0.456, 13.627], [5.97, 5.375, 7.583], [7.142, 5.053, 6.52], [6.608, 7.714, 12.412], [5.689, 0.572, 6.254], [8.088, 7.968, 7.117], [10.138, 7.206, 8.551], [9.491, 2.305, 11.523], [0.37, 6.259, 10.772], [6.068, 4.796, 10.641], [8.391, 1.663, 7.626], [3.593, 6.594, 14.02], [6.766, 9.087, 9.103], [2.854, 0.858, 6.299], [1.548, 0.157, 5.627], [4.211, 0.313, 5.584], [1.336, 0.805, 10.114], [10.165, 7.576, 10.156], [10.439, 8.057, 18.487], [5.234, 6.182, 10.801], [7.036, 0.569, 14.718], [10.026, 5.841, 13.232], [4.683, 4.481, 7.136], [5.158, 7.547, 11.678], [3.206, 0.941, 12.798], [2.077, 6.196, 14.411], [9.134, 2.159, 9.95], [3.076, 2.492, 6.374], [7.255, 3.56, 13.153], [1.826, 4.693, 12.303], [6.43, 4.784, 9.019], [8.64, 7.722, 10.704], [9.149, 4.119, 8.032], [7.906, 8.565, 11.887], [2.651, 0.53, 7.91], [2.046, 10.332, 12.475], [9.586, 7.378, 7.018], [9.504, 0.503, 5.593], [8.792, 3.213, 5.593], [6.974, 1.133, 5.403], [3.567, 1.572, 11.367], [6.045, 9.573, 6.748], [4.565, 2.134, 10.259], [5.433, 1.809, 7.29], [8.686, 4.574, 6.538], [10.206, 0.898, 12.006], [5.667, 1.358, 14.404], [0.266, 5.193, 11.983], [1.196, 0.878, 8.543], [2.94, 3.883, 15.976], [10.424, 8.464, 6.121], [8.854, 2.796, 20.612], [8.287, 2.435, 12.584], [8.908, 7.899, 20.687], [0.738, 9.586, 16.633], [10.633, 1.206, 22.547], [8.825, 6.792, 18.738], [7.394, 2.915, 18.454], [1.994, 4.965, 20.39], [8.766, 9.945, 14.69], [5.338, 6.512, 19.048], [10.812, 3.885, 20.329], [8.886, 1.521, 18.762], [7.133, 4.985, 23.936], [10.733, 0.099, 18.51], [5.384, 8.937, 24.3], [9.282, 2.835, 16.791], [5.384, 7.569, 22.83], [1.756, 7.891, 20.631], [3.628, 3.735, 22.35], [7.133, 6.453, 22.541], [10.636, 3.734, 22.353], [10.632, 4.984, 23.939], [3.631, 1.206, 22.545], [6.944, 3.812, 20.244], [5.38, 3.688, 24.3], [1.885, 8.934, 24.302], [7.294, 8.209, 18.756], [10.632, 6.454, 22.546], [0.905, 4.808, 17.367], [1.885, 3.687, 24.312], [1.882, 0.877, 24.362], [8.883, 0.88, 24.361], [2.974, 10.223, 18.413], [8.879, 6.132, 24.359], [7.14, 3.733, 22.353], [5.384, 0.878, 24.354], [5.427, 2.596, 20.708], [5.383, 2.319, 22.829], [7.14, 8.982, 22.347], [7.761, 4.21, 16.606], [1.882, 7.569, 22.827], [1.882, 6.13, 24.36], [8.883, 7.571, 22.828], [10.598, 9.222, 20.21], [5.773, 4.462, 16.826], [1.888, 7.636, 16.859], [1.758, 1.689, 17.022], [2.525, 9.768, 15.774], [10.633, 10.231, 23.933], [3.715, 3.878, 20.222], [2.017, 2.461, 20.651], [5.374, 7.78, 20.682], [3.634, 6.454, 22.545], [7.135, 10.234, 23.932], [10.635, 8.983, 22.346], [5.036, 2.005, 15.817], [7.128, 9.435, 20.337], [8.841, 0.07, 20.305], [1.882, 2.322, 22.836], [8.885, 2.323, 22.834], [3.632, 10.23, 23.932], [8.888, 3.688, 24.311], [0.693, 3.861, 14.813], [5.357, 10.24, 20.059], [3.632, 4.983, 23.937], [7.136, 1.205, 22.542], [1.814, -0.047, 20.539], [5.384, 6.131, 24.362], [8.886, 8.937, 24.303], [3.615, 9.229, 20.204], [3.632, 8.982, 22.345], [10.152, 8.446, 15.451], [1.968, 1.217, 18.987], [3.892, 7.405, 12.668], [3.633, 7.798, 18.747], [1.758, 6.482, 18.788], [3.86, 5.116, 18.502], [3.617, 2.499, 18.622], [4.993, 9.978, 16.639], [3.613, 8.514, 16.67], [8.828, 5.87, 16.851], [10.0, 5.501, 19.635], [7.719, 4.14, 14.62], [2.482, 4.081, 13.913], [0.66, 3.169, 16.591], [7.221, 5.529, 19.046], [2.65, 2.227, 13.65], [5.318, 5.086, 20.572], [7.621, 0.139, 17.965], [4.333, 3.31, 16.963], [7.625, 8.654, 15.723], [10.78, 2.552, 18.822], [6.603, 9.224, 17.096], [5.536, 7.58, 17.263], [4.151, 5.047, 13.856], [5.918, 2.673, 13.476], [4.184, 7.489, 15.204], [10.552, 6.335, 15.222]]}, "notes_on_the_results": {"known_limit": "Where our DFT code holds a lanthanide's 4f shell in the core, it uses pslibrary's PAW files with an added f projector. That projector was set by agreement with VASP, so a repeat in VASP isn't wholly independent. "}, "run_times": ["melt and quench of 2 cells with the learned potential PET-MAD, 64 runs (170 atoms): 2,602 to 6,623 s each on 4 vCPUs (AMD EPYC, Intel Xeon).", "r²SCAN relaxation in our DFT code, 128 runs (170 atoms): 112 to 731 s each on 16 vCPUs (AMD EPYC, Intel Xeon).", "HSE06 single point in our DFT code, 4 runs (170 atoms): 587 to 910 s each on 16 vCPUs (AMD EPYC, Intel Xeon)."]}